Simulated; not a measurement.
{"material": "amorphous SiO₂/largely crystalline HfO₂ with an oxide layer of 50% Ca and 50% Ga", "family": "dipole layers between amorphous silica and largely crystalline hafnia", "design": {"dopant": "Ca", "codopant": "Ga", "share": 50}, "added_cations_1e14_per_cm2": {"Ca": 3.63, "Ga": 3.63}, "method": "Learned potentials made this structure. NEP89 quenched the two films, and PET-MAD relaxed them, and then, with every mass set to 25 u, melted the middle of the stack at 5000 K, held it at 3200 K for 4.5 ps, cooled it to 1400 K in 9 ps and then to 100 K, and relaxed it. r²SCAN at 500 eV (PAW, Γ point, dipole correction) then relaxed it for up to 12 steps, towards 0.12 eV/Å. Atoms tagged 0 stayed where the potentials put them, and those tagged 2 moved as one body. The undoped stacks' and crystalline oxides' values were calculated beforehand in the DFT code, with the same PAW files. A threshold shift is the vacuum step of a blank, which is the same stack with a layer of HfO₂, less this stack's.", "check_against_measurements": "This method missed its check: for six elements, differences between mean shifts were 0.32 V off, where 0.25 was allowed and predicting no change gives 0.44. That supports a large change's direction, and not its size. The other quantities are unchecked. No measured shift was compared for Ca. No measured shift was compared for Ga.", "limits": "There is no silicon channel, gate metal or fixed charge, and the layer was put at the interface by hand. The potentials have no explicit long-range electrostatics. PET-MAD's energies favour large dipoles more than r²SCAN's do, so it probably exaggerates differences between layers. The slab's free faces can set its gap. The melt's height is fixed by an assumed volume for each oxide, which the added thickness mostly repeats.", "note": "This is one small glass. Its step scatters from glass to glass by 0.6 to 1.2 V, depending on the layer, so only the mean of many is a prediction. A state's shares are as the DFT code divides it among the atoms, and another division would give other shares.", "zero_of_the_shifts": "The blank only adds HfO₂ to HfO₂, which should shift nothing, yet its vacuum step lies 0.26 ± 0.05 V from that of the stack with no layer, for an unknown cause. So the zero of these shifts is unsure by about that much, and those from the blank were mostly more negative than the measured ones.", "threshold_shift_of_all_cells_V": {"mean": -0.454, "standard_error": 0.081, "cells": 127, "mean_from_the_stack_with_no_layer": -0.193}, "r2SCAN": {"vacuum_step_hafnia_less_silica_eV": -2.475, "slab_gap_eV": 3.006, "highest_filled_state_shares": {"O": 0.95, "Si": 0.04, "Hf": 0.0, "Ga": 0.0, "Ca": 0.02}, "lowest_empty_state_shares": {"O": 0.4, "Si": 0.0, "Hf": 0.59, "Ga": 0.01, "Ca": 0.0}, "threshold_shift_V": 0.926, "largest_force_left_eV_per_angstrom": 0.069, "dopants": {"Ca": {"effective_coordination_number": 4.51, "oxygen_bond_angstrom": 2.332, "share_of_its_oxygens_on_Si": 0.61, "share_of_its_oxygens_on_Hf": 0.5}, "Ga": {"effective_coordination_number": 4.14, "oxygen_bond_angstrom": 1.881, "share_of_its_oxygens_on_Si": 0.62, "share_of_its_oxygens_on_Hf": 0.38}}, "Si_O_Si_bridges": 39, "oxygens_on_one_Si": 18, "O_O_bonds": 0}, "structure_from_the_learned_potentials": {"cell_angstrom": [10.5, 10.5, 29.0], "elements": "O O Si O O O O O O O Si O O O Si Si O O Si Si O O Si Si O O Si O Si Si O Si Si Si Si Si O Si Si O Si O Si O O O O O Si O O O O O O Si O O O O O O O Si O O Si O O O O O Hf O O Hf O O O O O Hf Hf Hf O Hf O O O O Hf O O O Hf O O Hf Hf O O O O O O O Hf O O O Hf Hf Hf O O O O O O O O Hf O O O Hf Hf Hf O Hf O Hf O O Hf O O O O Hf Hf Hf O O Ga O O O O Ca Ga O O Ga O Ca O Ca O Ga O Ca", "tags": "010111010010110100001001011111000111000000000101000011110111110111111000211212212211112222212211112211211212211121122121221121121222211211221221111111111111111111", "positions_angstrom": [[8.918, 8.432, 8.509], [10.384, 0.053, 17.954], [9.775, 1.052, 7.275], [8.131, 10.226, 10.269], [8.968, 7.517, 10.937], [5.964, 0.694, 11.531], [4.837, 8.443, 8.107], [9.308, 6.512, 13.358], [6.283, 1.078, 8.723], [0.777, 1.049, 6.688], [5.81, 7.263, 11.237], [5.702, 6.305, 5.679], [0.6, 0.4, 11.267], [4.966, 6.487, 10.09], [7.134, 6.383, 6.551], [2.126, 0.484, 14.851], [3.78, 4.45, 5.424], [2.109, 9.531, 5.563], [1.842, 8.138, 6.404], [5.511, 2.351, 8.077], [8.507, 7.848, 16.496], [2.535, 3.349, 7.377], [4.111, 5.93, 6.074], [8.827, 3.483, 10.55], [6.579, 3.515, 7.854], [3.391, 2.63, 17.897], [0.433, 1.477, 10.061], [2.083, 7.655, 12.822], [7.145, 8.708, 16.313], [8.203, 8.615, 9.971], [4.159, 5.885, 7.698], [8.142, 3.76, 7.577], [2.794, 3.078, 8.947], [10.367, 0.362, 12.746], [3.376, 5.0, 15.148], [8.526, 6.302, 11.966], [8.94, 2.442, 6.976], [2.239, 0.499, 6.261], [9.228, 8.556, 6.918], [8.087, 7.658, 6.149], [5.133, 6.892, 8.542], [8.111, 5.044, 6.551], [3.501, 2.99, 6.113], [4.367, 2.756, 9.146], [4.866, 2.257, 6.603], [10.302, 2.82, 10.705], [2.849, 6.98, 5.756], [1.089, 4.698, 12.429], [3.508, 9.333, 8.436], [3.264, 0.193, 7.542], [6.653, 6.576, 8.093], [2.259, 8.384, 7.973], [6.623, 8.322, 10.325], [3.478, 5.452, 11.909], [2.62, 2.8, 11.935], [3.418, 6.807, 12.763], [0.204, 7.961, 6.461], [2.333, 4.35, 9.839], [7.69, 2.344, 10.645], [6.893, 6.432, 12.101], [4.689, 7.766, 12.341], [1.129, 1.146, 13.689], [8.663, 4.085, 9.087], [6.975, 0.91, 10.29], [3.503, 9.708, 9.965], [8.733, 4.747, 11.537], [2.357, 4.353, 11.468], [1.918, 1.793, 9.464], [10.229, 9.384, 13.33], [9.102, 10.183, 6.666], [2.8, 1.732, 5.33], [9.939, 0.973, 8.895], [10.366, 8.007, 23.243], [1.15, 7.972, 18.741], [5.433, 10.413, 19.946], [6.866, 2.759, 23.245], [1.598, 5.162, 20.126], [1.619, 4.052, 23.617], [3.366, 1.284, 21.856], [3.43, 7.646, 17.097], [10.364, 9.258, 21.659], [3.366, 2.758, 23.243], [3.879, 2.439, 15.934], [10.324, 9.194, 19.516], [3.084, 3.591, 14.334], [6.944, 9.007, 19.604], [8.616, 1.613, 23.67], [3.366, 6.535, 21.858], [6.867, 6.534, 21.857], [8.614, 9.302, 23.617], [8.616, 5.422, 22.145], [5.477, 1.553, 16.546], [10.367, 6.536, 21.854], [1.615, 1.611, 23.668], [8.568, 1.044, 17.831], [9.073, 1.225, 12.916], [9.925, 2.775, 17.926], [0.008, 4.114, 19.496], [3.366, 8.008, 23.244], [5.116, 1.612, 23.669], [1.465, 10.422, 19.99], [8.602, 4.842, 19.905], [10.365, 1.285, 21.857], [1.993, 9.408, 15.056], [7.201, 9.838, 17.631], [5.117, 6.862, 23.669], [8.601, 6.273, 17.715], [6.865, 9.257, 21.661], [10.365, 4.009, 21.663], [4.984, 2.759, 19.821], [4.978, 6.391, 17.909], [5.084, 1.278, 18.498], [6.867, 8.007, 23.244], [6.685, 9.485, 15.005], [0.031, 3.708, 14.653], [5.112, 4.053, 23.618], [8.612, 4.054, 23.619], [10.477, 5.597, 18.074], [6.866, 1.285, 21.857], [3.407, 0.129, 18.14], [8.618, 6.861, 23.67], [5.116, 0.172, 22.144], [8.63, 7.817, 19.237], [1.536, 2.694, 19.569], [3.366, 4.008, 21.659], [3.27, 3.972, 19.554], [6.703, 3.973, 19.58], [1.615, 0.172, 22.142], [5.076, 5.222, 19.947], [5.116, 5.422, 22.145], [5.115, 9.302, 23.618], [8.614, 0.173, 22.144], [6.866, 4.007, 21.661], [0.524, 7.032, 15.441], [1.691, 1.142, 18.284], [1.614, 9.302, 23.615], [8.846, 4.995, 16.061], [5.411, 7.784, 19.251], [3.366, 9.256, 21.66], [10.366, 2.758, 23.245], [1.685, 6.652, 17.247], [1.615, 5.422, 22.145], [1.615, 6.862, 23.669], [8.569, 10.437, 19.932], [0.868, 8.215, 14.058], [6.814, 5.334, 18.021], [4.596, 4.472, 16.088], [7.173, 2.202, 18.697], [8.475, 1.68, 15.97], [3.278, 8.815, 19.416], [9.461, 3.219, 16.084], [3.784, 6.36, 14.335], [5.962, 7.613, 16.576], [10.06, 5.564, 14.689], [3.173, 5.494, 18.259], [4.345, 8.702, 15.25], [3.683, 0.822, 14.51], [3.703, 0.827, 11.291], [2.025, 5.126, 15.976], [1.387, 3.157, 13.454], [1.882, 1.45, 16.161], [7.152, 0.746, 13.705]]}, "structure_after_r2SCAN": {"cell_angstrom": [10.5, 10.5, 29.0], "elements": "O O Si O O O O O O O Si O O O Si Si O O Si Si O O Si Si O O Si O Si Si O Si Si Si Si Si O Si Si O Si O Si O O O O O Si O O O O O O Si O O O O O O O Si O O Si O O O O O Hf O O Hf O O O O O Hf Hf Hf O Hf O O O O Hf O O O Hf O O Hf Hf O O O O O O O Hf O O O Hf Hf Hf O O O O O O O O Hf O O O Hf Hf Hf O Hf O Hf O O Hf O O O O Hf Hf Hf O O Ga O O O O Ca Ga O O Ga O Ca O Ca O Ga O Ca", "tags": "010111010010110100001001011111000111000000000101000011110111110111111000211212212211112222212211112211211212211121122121221121121222211211221221111111111111111111", "positions_angstrom": [[8.918, 8.432, 8.509], [10.42, 0.035, 17.874], [9.775, 1.052, 7.275], [8.145, 10.248, 10.273], [8.983, 7.543, 10.928], [5.969, 0.712, 11.52], [4.837, 8.443, 8.107], [9.367, 6.542, 13.325], [6.283, 1.078, 8.723], [0.777, 1.049, 6.688], [5.83, 7.298, 11.233], [5.702, 6.305, 5.679], [0.587, 0.412, 11.258], [4.999, 6.498, 10.096], [7.134, 6.383, 6.551], [2.177, 0.489, 14.806], [3.78, 4.45, 5.424], [2.109, 9.531, 5.563], [1.842, 8.138, 6.404], [5.511, 2.351, 8.077], [8.531, 7.835, 16.377], [2.535, 3.349, 7.377], [4.111, 5.93, 6.074], [8.83, 3.497, 10.552], [6.579, 3.515, 7.854], [3.45, 2.624, 17.832], [0.429, 1.488, 10.055], [2.074, 7.684, 12.768], [7.171, 8.7, 16.201], [8.216, 8.637, 9.964], [4.159, 5.885, 7.698], [8.142, 3.76, 7.577], [2.794, 3.078, 8.947], [10.39, 0.415, 12.747], [3.422, 5.025, 15.095], [8.545, 6.332, 11.954], [8.94, 2.442, 6.976], [2.239, 0.499, 6.261], [9.228, 8.556, 6.918], [8.087, 7.658, 6.149], [5.133, 6.892, 8.542], [8.111, 5.044, 6.551], [3.501, 2.99, 6.113], [4.367, 2.756, 9.146], [4.866, 2.257, 6.603], [10.312, 2.842, 10.697], [2.849, 6.98, 5.756], [1.116, 4.727, 12.416], [3.508, 9.333, 8.436], [3.264, 0.193, 7.542], [6.653, 6.576, 8.093], [2.259, 8.384, 7.973], [6.638, 8.353, 10.319], [3.487, 5.492, 11.859], [2.662, 2.848, 11.896], [3.413, 6.845, 12.707], [0.204, 7.961, 6.461], [2.325, 4.371, 9.804], [7.696, 2.353, 10.661], [6.916, 6.486, 12.119], [4.7, 7.803, 12.329], [1.198, 1.165, 13.644], [8.663, 4.085, 9.087], [6.984, 0.924, 10.284], [3.5, 9.698, 9.966], [8.72, 4.765, 11.539], [2.365, 4.395, 11.426], [1.924, 1.798, 9.474], [10.22, 9.449, 13.356], [9.102, 10.183, 6.666], [2.8, 1.732, 5.33], [9.939, 0.973, 8.895], [10.395, 7.932, 23.152], [1.204, 7.965, 18.657], [5.458, 10.355, 19.857], [6.895, 2.684, 23.155], [1.625, 5.122, 20.043], [1.648, 3.978, 23.527], [3.395, 1.209, 21.765], [3.474, 7.626, 16.973], [10.394, 9.184, 21.569], [3.395, 2.683, 23.153], [3.934, 2.461, 15.88], [10.363, 9.165, 19.425], [3.183, 3.613, 14.278], [6.986, 8.959, 19.503], [8.645, 1.539, 23.579], [3.395, 6.46, 21.767], [6.896, 6.459, 21.767], [8.644, 9.228, 23.527], [8.646, 5.347, 22.054], [5.548, 1.612, 16.483], [10.396, 6.462, 21.763], [1.644, 1.537, 23.577], [8.603, 1.02, 17.728], [9.131, 1.321, 12.933], [9.938, 2.759, 17.844], [0.034, 4.095, 19.397], [3.395, 7.933, 23.154], [5.145, 1.537, 23.578], [1.508, 10.388, 19.907], [8.634, 4.795, 19.844], [10.395, 1.21, 21.766], [2.033, 9.414, 14.992], [7.229, 9.809, 17.536], [5.146, 6.787, 23.579], [8.641, 6.255, 17.582], [6.894, 9.183, 21.57], [10.394, 3.934, 21.572], [5.026, 2.724, 19.756], [5.02, 6.336, 17.743], [5.137, 1.263, 18.427], [6.896, 7.932, 23.154], [6.711, 9.51, 14.914], [0.117, 3.691, 14.61], [5.141, 3.978, 23.528], [8.642, 3.979, 23.529], [10.51, 5.587, 17.994], [6.895, 1.21, 21.767], [3.455, 0.124, 18.045], [8.648, 6.787, 23.579], [5.145, 0.097, 22.054], [8.677, 7.791, 19.12], [1.569, 2.676, 19.468], [3.395, 3.933, 21.569], [3.308, 3.958, 19.467], [6.749, 3.944, 19.489], [1.644, 0.097, 22.052], [5.12, 5.174, 19.858], [5.145, 5.347, 22.055], [5.144, 9.227, 23.527], [8.644, 0.098, 22.054], [6.895, 3.932, 21.571], [0.576, 7.022, 15.382], [1.725, 1.117, 18.213], [1.643, 9.228, 23.525], [8.894, 4.976, 15.955], [5.486, 7.732, 19.1], [3.395, 9.182, 21.57], [10.395, 2.683, 23.155], [1.727, 6.651, 17.164], [1.644, 5.348, 22.055], [1.644, 6.787, 23.579], [8.605, 10.39, 19.852], [0.861, 8.24, 14.008], [6.873, 5.306, 17.925], [4.649, 4.565, 16.068], [7.22, 2.158, 18.637], [8.506, 1.665, 15.883], [3.358, 8.788, 19.299], [9.502, 3.2, 15.992], [3.781, 6.389, 14.277], [5.989, 7.6, 16.434], [10.144, 5.541, 14.603], [3.204, 5.518, 18.214], [4.397, 8.706, 15.106], [3.735, 0.83, 14.49], [3.729, 0.872, 11.207], [2.068, 5.092, 15.928], [1.465, 3.164, 13.406], [1.92, 1.451, 16.113], [7.182, 0.8, 13.646]]}, "run_times": ["melt and quench of 2 cells with the learned potential PET-MAD, 64 runs (162 atoms): 1,924 to 5,153 s each on 4 vCPUs (AMD EPYC, Intel Xeon).", "r²SCAN relaxation, 127 runs (162 atoms): 104 to 951 s each on 16 vCPUs (AMD EPYC, Intel Xeon).", "HSE06 single point, 4 runs (162 atoms): 453 to 1,264 s each on 16 vCPUs (AMD EPYC, Intel Xeon)."]}